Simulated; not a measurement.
{"formula": "Ag2RhV2S6", "space_group": "P-1", "property": "altermagnetism and spin splitting", "method": {"name": "r²SCAN", "program": "dft", "known_error": "Its classing of a given order agreed with a second analysis for all 137 antiferromagnets in our tests, so it is as sure as the calculated order and structure."}, "notes": ["These values belong to the calculated collinear order, which may well not be the real one, and another order would have others.", "The remaining notes are on the crystal's structure and ground state.", "r²SCAN can choose the wrong magnetic order, or give one to a crystal that really has none."], "caution": "The crystal's structure or ground state is in some doubt; see the notes after the results.", "structure": {"cell": {"a": 5.783, "b": 5.862, "c": 7.416, "alpha": 77.59, "beta": 86.8, "gamma": 63.38}, "sites": [["Ag", "2i", 0.3134, 0.844, 0.5082], ["Rh", "1a", 0, 0, 0], ["V", "2i", 0.2836, 0.3341, 0.9956], ["S", "2i", 0.0298, 0.6026, 0.2047], ["S", "2i", 0.3247, 0.7204, 0.8338], ["S", "2i", 0.3578, 0.9326, 0.1849]], "relaxed_in": "r²SCAN", "starting_structure": "a calculated one from the Alexandria database"}, "values": {"is_altermagnet": false, "largest_spin_moment_within_a_sphere_μB": 1.36}, "ground_state": {"method": "r²SCAN", "program": "dft", "energy_above_hull_meV_per_atom": 21, "magnetic_order": "antiferromagnetic"}, "notes_on_the_results": {"notes": ["In the calculated order, spins are parallel out to 3.57 Å, and opposed in all of the V–V pairs at 3.81 Å. The real crystal's pattern can be another.", "It isn't an altermagnet, since a translation takes one spin's atoms to the other's, which makes the two spins' bands the same at every k-point. None of the orders that were searched is one.", "The remaining notes are on the crystal's structure and ground state.", "The crystal's relaxation began in space group C2/m with 11 atoms in the primitive cell, and didn't keep that symmetry.", "Against the structure on which the magnetic orders were first compared, the lowest one's relaxation strains the crystal by up to 4.3% and shifts atoms by up to 0.15 Å.", "Without a U, the gap in r²SCAN of a compound with moments on an open d shell can be several times too narrow."]}}